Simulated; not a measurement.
{"material": "YPd₃ on Ge(001)", "family": "metallic compounds on silicon and germanium", "design": {"semiconductor": "Ge", "face": "(001)", "contact": "YPd3"}, "name": "YPd₃ on Ge(001)", "semiconductor": "Ge", "semiconductor_face": "(001)", "contact": "YPd3", "contact_structure": "relaxed from COD 1522384", "contact_space_group": "Pm-3m", "spin": "none, so any magnetic order is left out", "terminating_element": null, "segregated_element": null, "method": "Periodic cells of alternating semiconductor and contact, each with two interfaces and its own orientation of the contact, which takes the strain. The learned potential PET-MAD chose each cell's endings and arrangement. Our DFT code then relaxed all but the semiconductor's middle in r²SCAN (PAW, 480 eV). A barrier joins r²SCAN's Fermi level to the bulk's HSE06 band edges through the electrostatic potential in that middle, with spin–orbit coupling in the valence edge. It and the interface energy are means of the cell's two interfaces. The interface energy is against the bulk semiconductor and the strained contact, whose strain energy is the learned potential's, at the chemical potentials given, which are in the middle of any range that is left free, and against the pure element for any added atoms. That with no reservoir has each cell at the potentials that favour it least, of those that the two crystals allow. A relaxation has settled once its forces are under 0.12 eV/Å and the next step promises under 0.03 eV, or once they are under 0.35 eV/Å and two steps have gained under 0.03 eV.", "check_against_measurements": {"summary": "This method failed its comparison with measurements on such contacts. Against published barriers of 12 compound contacts on Si and Ge, half of them sputtered nitrides and most with one reading, it was 0.30 eV off (root mean square). The difference between two contacts was 0.36 eV off, which is worse than the 0.26 eV of predicting none, and had the right sign in only 7 of 18 pairs that differ by 0.2 eV or more. Three of the nitrides, including the worst miss, had an amorphous layer at the interface, which the calculation lacks, but it fails without them too. SiGe and interface energies are unchecked. So these values are this method's, and aren't known to be a real contact's.", "properties": {}}, "known_limit": "In the comparison with measurements, six of the seven contacts on Ge whose electron barriers were calculated under 0.35 eV measure 0.49 to 0.60 eV. So a low calculated electron barrier on Ge, or a high one for holes, is probably not a real contact's.", "notes": ["with one cell, the barrier is that of the arrangement found, and another search could give a different one", "every interface is clean and at 0 K; the search lets the outer 3 to 4 Å of each crystal mix, which for a reactive metal can take up most or all of the contact, as that may be only 11 Å thick", "the search is short and can miss the lowest arrangement, and the barriers have no image lowering or band bending", "the k-mesh is shifted to leave out the zone's centre, so states at a band's very edge aren't sampled; a negative barrier means that the Fermi level lies in the band, and its size is rough", "VASP supplied the band edges' small steps from the k-mesh to the true extrema, and the spin–orbit shift"], "electron_barrier_eV": 0.62, "hole_barrier_eV": 0.03, "hse06_band_gap_eV": 0.65, "interface_energy_J_per_m2": 0.15, "interface_energy_with_no_reservoir_J_per_m2": 0.75, "values_are": "means over the cells", "cells_without_a_result": 0, "barrier_standard_error_eV": 0.14, "barrier_standard_error_is": "from the 0.14 eV by which such a contact's cells usually scatter", "chemical_potentials_against_the_elements_eV": {"Ge": 0.0, "Y": -1.81, "Pd": -0.6}, "cells": [{"contact_face": "(100)", "contact_strains_percent": [-2.0, -2.0], "area_angstrom2": 64.4, "formula": "Ge60Pd40Y16", "electron_barrier_eV": 0.62, "hole_barrier_eV": 0.03, "interface_energy_J_per_m2": 0.15, "k_mesh": [4, 4, 1], "largest_force_eV_per_angstrom": 0.056, "relaxation_settled": true, "thickest_mixed_layer_angstrom": 0.0, "contact_atoms": 56, "contact_atoms_over_3.6_angstrom_from_the_semiconductors": 44, "structure_from_the_learned_potential": {"lattice_angstrom": [[8.027, 0.0, 0.0], [0.0, 8.027, 0.0], [1.989, 1.981, 36.849]], "species": ["Pd", "Pd", "Pd", "Pd", "Pd", "Pd", "Pd", "Pd", "Pd", "Pd", "Pd", "Pd", "Y", "Y", "Y", "Y", "Ge", "Ge", "Ge", "Ge", "Ge", "Ge", "Ge", "Ge", "Ge", "Ge", "Ge", "Ge", "Ge", "Ge", "Ge", "Ge", "Ge", "Ge", "Ge", "Ge", "Ge", "Ge", "Ge", "Ge", "Ge", "Ge", "Ge", "Ge", "Ge", "Ge", "Ge", "Ge", "Ge", "Ge", "Ge", "Ge", "Ge", "Ge", "Ge", "Ge", "Ge", "Ge", "Ge", "Ge", "Ge", "Ge", "Ge", "Ge", "Ge", "Ge", "Ge", "Ge", "Ge", "Ge", "Ge", "Ge", "Ge", "Ge", "Ge", "Ge", "Y", "Y", "Y", "Y", "Pd", "Pd", "Pd", "Pd", "Pd", "Pd", "Pd", "Pd", "Pd", "Pd", "Pd", "Pd", "Y", "Y", "Y", "Y", "Pd", "Pd", "Pd", "Pd", "Pd", "Pd", "Pd", "Pd", "Pd", "Pd", "Pd", "Pd", "Y", "Y", "Y", "Y", "Pd", "Pd", "Pd", "Pd"], "cartesian_positions_angstrom": [[4.025, 6.022, -14.246], [4.025, 2.009, -14.246], [8.038, 6.021, -14.24], [8.038, 2.008, -14.24], [2.009, 4.014, -14.239], [6.04, 4.015, -14.239], [6.04, 8.028, -14.239], [2.009, 8.028, -14.239], [6.072, 6.02, -12.339], [6.072, 2.007, -12.339], [1.976, 6.019, -12.34], [1.976, 2.005, -12.34], [4.025, 8.027, -12.054], [4.025, 4.014, -12.054], [8.04, 8.026, -11.957], [8.04, 4.013, -11.956], [5.459, 6.024, -9.971], [5.459, 2.011, -9.971], [2.589, 2.012, -9.972], [2.589, 6.025, -9.972], [2.122, 4.019, -8.564], [2.122, 8.033, -8.564], [5.918, 8.032, -8.561], [5.918, 4.019, -8.561], [8.033, 8.028, -7.227], [8.033, 4.015, -7.227], [4.018, 4.018, -7.011], [4.018, 0.005, -7.01], [4.014, 6.024, -5.633], [4.014, 2.011, -5.633], [0.001, 6.021, -5.745], [0.001, 2.008, -5.745], [6.02, 2.007, -4.257], [6.02, 6.02, -4.257], [2.007, 2.007, -4.257], [2.007, 6.02, -4.257], [6.02, 4.013, -2.838], [6.02, 8.027, -2.838], [2.007, 4.013, -2.838], [2.007, 8.027, -2.838], [0.0, 0.0, -1.419], [0.0, 4.013, -1.419], [4.013, 0.0, -1.419], [4.013, 4.013, -1.419], [0.0, 2.007, 0.0], [0.0, 6.02, 0.0], [4.013, 2.007, 0.0], [4.013, 6.02, 0.0], [2.007, 6.02, 1.419], [2.007, 2.007, 1.419], [6.02, 6.02, 1.419], [6.02, 2.007, 1.419], [2.007, 8.027, 2.838], [2.007, 4.013, 2.838], [6.02, 8.027, 2.838], [6.02, 4.013, 2.838], [4.013, 4.013, 4.257], [4.013, 0.0, 4.257], [8.027, 4.013, 4.257], [8.027, 0.0, 4.257], [4.011, 6.019, 5.748], [4.009, 2.006, 5.633], [8.024, 6.019, 5.748], [8.022, 2.006, 5.633], [6.015, 2.004, 7.01], [2.001, 2.004, 7.009], [6.017, 6.016, 7.23], [2.003, 6.016, 7.23], [6.013, 3.899, 8.563], [6.014, 0.106, 8.56], [2.001, 0.106, 8.56], [1.999, 3.898, 8.563], [8.02, 0.57, 9.965], [4.005, 3.427, 9.966], [8.018, 3.427, 9.966], [4.007, 0.57, 9.965], [6.008, 5.995, 11.946], [1.995, 5.994, 11.948], [6.009, 1.984, 12.049], [1.996, 1.984, 12.049], [8.014, 7.965, 12.329], [8.014, 4.031, 12.335], [4.001, 7.965, 12.329], [4.001, 4.031, 12.335], [8.017, 5.999, 14.231], [1.996, 4.002, 14.234], [4.004, 5.999, 14.231], [1.997, 7.995, 14.231], [6.01, 7.995, 14.231], [6.01, 4.002, 14.234], [8.017, 1.984, 14.241], [4.003, 1.984, 14.241], [1.997, 5.998, 16.338], [1.996, 1.984, 16.336], [6.01, 5.998, 16.338], [6.01, 1.984, 16.335], [4.002, 8.005, 16.342], [4.002, 3.993, 16.343], [8.016, 8.005, 16.342], [8.015, 3.993, 16.343], [4.004, 5.998, 18.42], [4.004, 1.985, 18.421], [8.017, 5.998, 18.42], [8.017, 1.985, 18.42], [1.998, 8.006, 18.422], [1.998, 3.992, 18.422], [6.011, 8.006, 18.421], [6.011, 3.992, 18.421], [1.998, 5.997, 20.502], [1.998, 1.983, 20.502], [6.012, 5.997, 20.504], [6.012, 1.984, 20.504], [4.004, 8.005, 20.502], [4.004, 3.991, 20.502], [8.018, 8.005, 20.501], [8.018, 3.992, 20.501]]}, "structure_relaxed_in_r2scan": {"lattice_angstrom": [[8.027, 0.0, 0.0], [0.0, 8.027, 0.0], [1.988, 1.985, 36.852]], "species": ["Pd", "Pd", "Pd", "Pd", "Pd", "Pd", "Pd", "Pd", "Pd", "Pd", "Pd", "Pd", "Y", "Y", "Y", "Y", "Ge", "Ge", "Ge", "Ge", "Ge", "Ge", "Ge", "Ge", "Ge", "Ge", "Ge", "Ge", "Ge", "Ge", "Ge", "Ge", "Ge", "Ge", "Ge", "Ge", "Ge", "Ge", "Ge", "Ge", "Ge", "Ge", "Ge", "Ge", "Ge", "Ge", "Ge", "Ge", "Ge", "Ge", "Ge", "Ge", "Ge", "Ge", "Ge", "Ge", "Ge", "Ge", "Ge", "Ge", "Ge", "Ge", "Ge", "Ge", "Ge", "Ge", "Ge", "Ge", "Ge", "Ge", "Ge", "Ge", "Ge", "Ge", "Ge", "Ge", "Y", "Y", "Y", "Y", "Pd", "Pd", "Pd", "Pd", "Pd", "Pd", "Pd", "Pd", "Pd", "Pd", "Pd", "Pd", "Y", "Y", "Y", "Y", "Pd", "Pd", "Pd", "Pd", "Pd", "Pd", "Pd", "Pd", "Pd", "Pd", "Pd", "Pd", "Y", "Y", "Y", "Y", "Pd", "Pd", "Pd", "Pd"], "cartesian_positions_angstrom": [[4.023, 6.021, -14.264], [4.023, 2.009, -14.264], [8.036, 6.021, -14.204], [8.036, 2.009, -14.205], [1.997, 4.015, -14.235], [6.049, 4.015, -14.234], [6.05, 8.028, -14.232], [1.996, 8.028, -14.234], [6.054, 6.022, -12.324], [6.054, 2.009, -12.323], [1.992, 6.022, -12.326], [1.992, 2.009, -12.326], [4.023, 8.028, -12.152], [4.023, 4.015, -12.152], [8.037, 8.028, -12.026], [8.037, 4.015, -12.027], [5.425, 6.019, -9.976], [5.426, 2.01, -9.976], [2.61, 2.01, -9.977], [2.611, 6.019, -9.977], [2.127, 4.015, -8.561], [2.127, 8.028, -8.565], [5.905, 8.028, -8.563], [5.905, 4.015, -8.56], [8.029, 8.028, -7.221], [8.029, 4.014, -7.219], [4.015, 4.014, -7.008], [4.015, 0.001, -7.011], [4.014, 6.021, -5.631], [4.014, 2.007, -5.63], [0.001, 6.021, -5.745], [0.001, 2.007, -5.745], [6.02, 2.007, -4.257], [6.02, 6.02, -4.257], [2.007, 2.007, -4.257], [2.007, 6.02, -4.257], [6.02, 4.013, -2.838], [6.02, 8.027, -2.838], [2.007, 4.013, -2.838], [2.007, 8.027, -2.838], [0.0, 0.0, -1.419], [0.0, 4.013, -1.419], [4.013, 0.0, -1.419], [4.013, 4.013, -1.419], [0.0, 2.007, 0.0], [0.0, 6.02, 0.0], [4.013, 2.007, 0.0], [4.013, 6.02, 0.0], [2.007, 6.02, 1.419], [2.007, 2.007, 1.419], [6.02, 6.02, 1.419], [6.02, 2.007, 1.419], [2.007, 8.027, 2.838], [2.007, 4.013, 2.838], [6.02, 8.027, 2.838], [6.02, 4.013, 2.838], [4.013, 4.013, 4.257], [4.013, 0.0, 4.257], [8.027, 4.013, 4.257], [8.027, 0.0, 4.257], [4.012, 6.019, 5.744], [4.011, 2.006, 5.629], [8.024, 6.019, 5.745], [8.024, 2.006, 5.63], [6.017, 2.005, 7.009], [2.004, 2.005, 7.006], [6.017, 6.016, 7.22], [2.004, 6.016, 7.218], [6.016, 3.892, 8.563], [6.016, 0.115, 8.56], [2.002, 0.114, 8.556], [2.002, 3.892, 8.559], [8.024, 0.592, 9.972], [4.005, 3.405, 9.974], [8.024, 3.405, 9.974], [4.006, 0.592, 9.972], [6.011, 6.0, 12.022], [1.998, 6.0, 12.024], [6.011, 1.988, 12.147], [1.998, 1.988, 12.148], [8.018, 7.984, 12.318], [8.018, 4.019, 12.323], [4.004, 7.984, 12.317], [4.004, 4.019, 12.323], [8.018, 6.002, 14.199], [1.998, 4.014, 14.231], [4.004, 6.002, 14.199], [1.998, 7.988, 14.228], [6.011, 7.987, 14.227], [6.011, 4.015, 14.229], [8.018, 1.987, 14.259], [4.004, 1.987, 14.259], [1.998, 6.001, 16.345], [1.998, 1.987, 16.363], [6.011, 6.001, 16.339], [6.011, 1.987, 16.357], [4.006, 8.004, 16.317], [4.006, 3.998, 16.316], [8.015, 8.004, 16.317], [8.015, 3.998, 16.317], [4.002, 6.0, 18.416], [4.001, 1.987, 18.431], [8.019, 6.0, 18.416], [8.02, 1.987, 18.431], [1.997, 8.005, 18.43], [1.997, 3.995, 18.43], [6.011, 8.004, 18.416], [6.011, 3.996, 18.416], [1.997, 6.0, 20.501], [1.997, 1.986, 20.507], [6.01, 6.0, 20.484], [6.011, 1.987, 20.49], [4.0, 8.008, 20.53], [4.0, 3.991, 20.53], [8.021, 8.008, 20.53], [8.021, 3.991, 20.53]]}}], "notes_on_the_results": {"notes": ["the search could add or remove atoms at the chemical potentials given, as if from a reservoir, and the interface energy includes what that gained; had the two crystals been their only source, with pure elements left over, the same cells would give 0.75 J/m², or less if those elements reacted in turn"]}, "run_times": ["structure search with the learned potential PET-MAD, 2 runs (116 to 142 atoms): 475 to 780 s each on 16 vCPUs (AMD EPYC, Intel Xeon).", "r²SCAN relaxation in our DFT code (116 atoms): 140 s on 16 vCPUs (AMD EPYC).", "r²SCAN single point in our DFT code (116 atoms): 693 s on 16 vCPUs (AMD EPYC)."]}